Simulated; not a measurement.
{"series": "Core levels after adsorption of oxidants on bare W(110)", "what_changes": "the oxidant", "about": "These values are gathered from the members' own records, and the series may have further members that aren't given here. A pair of members is compared in the methods that have both. The methods disagree on it if two put it in opposite orders, each by more than any stated margin, and it's otherwise too close to tell if one is within that margin. Signs are counted likewise. A percentage is null where the mean size is within the margin. Agreement between methods doesn't show that they're right.", "quantities": [{"quantity": "O 1s binding energy from the Fermi level, in eV", "methods_and_checks": ["Plane-wave PAW DFT in VASP 6.6.1, as the difference of total energies with and without a core hole, corrected on a surface for the hole's periodic images. Each functional takes the same structure, which r²SCAN+rVV10 in our DFT code relaxed, mostly from a learned potential's proposal. Each element's binding energies are tied to one measured line, so the functionals' agreement on their size shows little, and it's their changes between members that test them. The runs have a frozen core, and on our test molecules r²SCAN's 2p shifts of Al, Si, P and S were on average 6 to 7% larger than all-electron PySCF's, by up to 0.6 eV, and some metals' were off by as large a share or more. A small shift whose initial- and final-state parts nearly cancel can be off by a larger one. A member with unlike atoms of an element gives the sort that its note names. Unless the quantity names an element, that atom can be of another element from one member to the next, as the one that binds comes first. Outside metals each face has its own zero, its vacuum level, so a change of binding energy between faces includes that of their potentials, and spectra wouldn't show it as it stands. Members can differ in their site and coverage, and their own records have the known errors."], "members": [{"member": "H2O", "note": "1s of O in H2O, bonded to 2 H, and to W of the surface; its sort is unchecked against measurements", "r²SCAN": 533.73, "RPBE": 533.66, "PBEsol": 533.67}, {"member": "H2O2", "note": "1s of O in H2O2, bonded to H and O, and to W of the surface; its sort is unchecked against measurements", "r²SCAN": 533.11, "RPBE": 533.02, "PBEsol": 533.12}, {"member": "O2", "note": "1s of O in O2, bonded to O, and to W of the surface; its sort is unchecked against measurements", "r²SCAN": 532.43, "RPBE": 532.55, "PBEsol": 532.79}, {"member": "N2O", "note": "1s of O in N2O, bonded to N, and to W of the surface; its sort is unchecked against measurements", "r²SCAN": 530.62, "RPBE": 530.7, "PBEsol": 530.88}, {"member": "CO2", "note": "1s of O in CO2, bonded to C, and to 2 W of the surface; its sort is unchecked against measurements", "r²SCAN": 531.29, "RPBE": 531.35, "PBEsol": 531.53}], "agreement": {"margin": 0.1, "all methods": {"on_each_member's_sign": {"agree": 5, "disagree": 0}, "on_each_pair's_order": {"agree": 10, "disagree": 0}}, "RPBE against r²SCAN": {"on_each_member's_sign": {"agree": 5, "disagree": 0}, "on_each_pair's_order": {"agree": 10, "disagree": 0}, "mean_difference": 0.02, "mean_absolute_difference_as_percent_of_the_mean_size": 0.0, "mean_absolute_difference_in_changes_between_members_as_percent_of_their_mean_size": 7.1}, "PBEsol against r²SCAN": {"on_each_member's_sign": {"agree": 5, "disagree": 0}, "on_each_pair's_order": {"agree": 10, "disagree": 0}, "mean_difference": 0.162, "mean_absolute_difference_as_percent_of_the_mean_size": 0.0, "mean_absolute_difference_in_changes_between_members_as_percent_of_their_mean_size": 13.6}}}, {"quantity": "shift of the named atom's line from the free molecule's, in eV", "methods_and_checks": ["Plane-wave PAW DFT in VASP 6.6.1, as the difference of total energies with and without a core hole, corrected on a surface for the hole's periodic images. Each functional takes the same structure, which r²SCAN+rVV10 in our DFT code relaxed, mostly from a learned potential's proposal. Each element's binding energies are tied to one measured line, so the functionals' agreement on their size shows little, and it's their changes between members that test them. The runs have a frozen core, and on our test molecules r²SCAN's 2p shifts of Al, Si, P and S were on average 6 to 7% larger than all-electron PySCF's, by up to 0.6 eV, and some metals' were off by as large a share or more. A small shift whose initial- and final-state parts nearly cancel can be off by a larger one. A member with unlike atoms of an element gives the sort that its note names. Unless the quantity names an element, that atom can be of another element from one member to the next, as the one that binds comes first. Outside metals each face has its own zero, its vacuum level, so a change of binding energy between faces includes that of their potentials, and spectra wouldn't show it as it stands. Members can differ in their site and coverage, and their own records have the known errors."], "members": [{"member": "H2O", "note": "1s of O in H2O, bonded to 2 H, and to W of the surface; counted from free H2O's O bonded to 2 H; its sort is unchecked against measurements", "r²SCAN": -1.25, "RPBE": -1.56, "PBEsol": -1.31}, {"member": "H2O2", "note": "1s of O in H2O2, bonded to H and O, and to W of the surface; counted from free H2O2's O bonded to H and O; its sort is unchecked against measurements", "r²SCAN": -2.85, "RPBE": -3.14, "PBEsol": -2.93}, {"member": "N2O", "note": "1s of O in N2O, bonded to N, and to W of the surface; counted from free N2O's O bonded to N; its sort is unchecked against measurements", "r²SCAN": -6.27, "RPBE": -6.25, "PBEsol": -6.03}, {"member": "CO2", "note": "1s of O in CO2, bonded to C, and to 2 W of the surface; counted from free CO2's O bonded to C; its sort is unchecked against measurements", "r²SCAN": -5.24, "RPBE": -5.23, "PBEsol": -4.97}], "agreement": {"margin": 0.1, "all methods": {"on_each_member's_sign": {"agree": 4, "disagree": 0}, "on_each_pair's_order": {"agree": 6, "disagree": 0}}, "RPBE against r²SCAN": {"on_each_member's_sign": {"agree": 4, "disagree": 0}, "on_each_pair's_order": {"agree": 6, "disagree": 0}, "mean_difference": -0.143, "mean_absolute_difference_as_percent_of_the_mean_size": 4.0, "mean_absolute_difference_in_changes_between_members_as_percent_of_their_mean_size": 7.4}, "PBEsol against r²SCAN": {"on_each_member's_sign": {"agree": 4, "disagree": 0}, "on_each_pair's_order": {"agree": 6, "disagree": 0}, "mean_difference": 0.0925, "mean_absolute_difference_as_percent_of_the_mean_size": 4.2, "mean_absolute_difference_in_changes_between_members_as_percent_of_their_mean_size": 7.7}}}, {"quantity": "shift from the substrate's own line, of a surface atom that the species has changed, in eV", "methods_and_checks": ["Plane-wave PAW DFT in VASP 6.6.1, as the difference of total energies with and without a core hole, corrected on a surface for the hole's periodic images. Each functional takes the same structure, which r²SCAN+rVV10 in our DFT code relaxed, mostly from a learned potential's proposal. Each element's binding energies are tied to one measured line, so the functionals' agreement on their size shows little, and it's their changes between members that test them. The runs have a frozen core, and on our test molecules r²SCAN's 2p shifts of Al, Si, P and S were on average 6 to 7% larger than all-electron PySCF's, by up to 0.6 eV, and some metals' were off by as large a share or more. A small shift whose initial- and final-state parts nearly cancel can be off by a larger one. A member with unlike atoms of an element gives the sort that its note names. Unless the quantity names an element, that atom can be of another element from one member to the next, as the one that binds comes first. Outside metals each face has its own zero, its vacuum level, so a change of binding energy between faces includes that of their potentials, and spectra wouldn't show it as it stands. Members can differ in their site and coverage, and their own records have the known errors."], "members": [{"member": "H2O", "note": "4f7/2 of surface W bonded to 10 W, and to O of the species; its sort is unchecked against measurements", "r²SCAN": 0.01, "RPBE": 0.0, "PBEsol": 0.01}, {"member": "H2O2", "note": "4f7/2 of surface W bonded to 10 W, and to O of the species; its sort is unchecked against measurements", "r²SCAN": 0.01, "RPBE": 0.0, "PBEsol": 0.01}, {"member": "O2", "note": "4f7/2 of surface W bonded to 10 W, and to O of the species; its sort is unchecked against measurements", "r²SCAN": 0.17, "RPBE": 0.15, "PBEsol": 0.16}, {"member": "N2O", "note": "4f7/2 of surface W bonded to 10 W, and to O and 2 N of the species; its sort is unchecked against measurements", "r²SCAN": 0.31, "RPBE": 0.29, "PBEsol": 0.29}, {"member": "CO2", "note": "4f7/2 of surface W bonded to 10 W, and to O and C of the species; its sort is unchecked against measurements", "r²SCAN": 0.2, "RPBE": 0.18, "PBEsol": 0.19}], "agreement": {"margin": 0.1, "all methods": {"on_each_member's_sign": {"agree": 3, "disagree": 0, "too_close_to_tell": 2}, "on_each_pair's_order": {"agree": 7, "disagree": 0, "too_close_to_tell": 3}}, "RPBE against r²SCAN": {"on_each_member's_sign": {"agree": 3, "disagree": 0, "too_close_to_tell": 2}, "on_each_pair's_order": {"agree": 8, "disagree": 0, "too_close_to_tell": 2}, "mean_difference": -0.016, "mean_absolute_difference_as_percent_of_the_mean_size": 11.4, "mean_absolute_difference_in_changes_between_members_as_percent_of_their_mean_size": 3.8}, "PBEsol against r²SCAN": {"on_each_member's_sign": {"agree": 3, "disagree": 0, "too_close_to_tell": 2}, "on_each_pair's_order": {"agree": 7, "disagree": 0, "too_close_to_tell": 3}, "mean_difference": -0.008, "mean_absolute_difference_as_percent_of_the_mean_size": 5.7, "mean_absolute_difference_in_changes_between_members_as_percent_of_their_mean_size": 6.3}}}]}